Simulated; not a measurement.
{"formula": "Y4Sc", "space_group": "I4/mmm", "property": "magnetic moments under pressure", "method": {"name": "r²SCAN, from cells of slightly less and more volume with the shape and atoms relaxed, at 0 K", "program": "dft", "known_error": "In our tests of r²SCAN on three strongly magnetic metals, the net moment's fall with pressure was within 12% of the measured one in two of them, but three times too small in YFe₂, and in 29 crystals whose d ln m/d ln V was 1 or more, another meta-GGA found no magnetic order in half, and typically differed by a factor of two in the rest."}, "notes": ["The remaining notes are on the crystal's structure and ground state.", "r²SCAN can give a metal moments that are too large, or that the real one lacks, and can choose the wrong order."], "structure": {"cell": {"a": 3.682, "c": 23.338}, "sites": [["Y", "4e", 0, 0, 0.1983], ["Y", "4e", 0, 0, 0.4041], ["Sc", "2a", 0, 0, 0]], "relaxed_in": "r²SCAN", "starting_structure": "a calculated one from the Alexandria database"}, "values": {"log_moment_slope_with_log_volume": 0.44, "hydrostatic_bulk_modulus_GPa": 41.3}, "ground_state": {"method": "r²SCAN", "program": "dft", "energy_above_hull_meV_per_atom": 68, "magnetic_order": "ferromagnetic"}, "notes_on_the_results": {"notes": ["With 2% less and more volume (steps of 0.02 in ln V), and the shape and atoms relaxed, in the same magnetic order, the pressure changes by +0.85 and −0.80 GPa, which is a bulk modulus of 41.3 GPa. Each 1% of volume changes a by 0.35% and c by 0.30%.", "The integral of the spin density's size, which is 0.79 μB per atom, changes by −0.94% when squeezed and by +0.81% when stretched, so d ln m/d ln V is 0.44. The net moment changes by −0.001 and +0.001 μB per formula unit."]}, "run_times": {"this_property": ["r²SCAN relaxation in a fixed cell, 5 runs (5 atoms, 675 k-points, spin-polarised): from 10 s (1 step) to 21 s (3 steps) on 16 vCPUs (AMD EPYC), summing to 83 s."]}}